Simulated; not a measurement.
{"formula": "Fe7Sb10O18Br8", "space_group": "P-1", "property": "relaxed structure and formation energy", "method": {"name": "r²SCAN+U+rVV10 (U = 2.5 eV on Fe)", "program": "dft", "known_error": "On oxides and halides with a U in our tests, it missed measured formation enthalpies by 0.03 eV per atom and volumes by 2% on average. Its competing phases and elements may have used any of our builds. Put on one zero, their energies agreed within 0.13 meV per atom in nine of ten, but about one magnetic run in fifty ended in another state."}, "notes": ["A learned potential took the relaxation's first steps, and DFT finished it. No distortion of lower symmetry was looked for, except any that an order of spins or orbitals brings, so the crystal may be unstable against one.", "The values with spin–orbit coupling rest on a further run, with no atom moved and the spins started along c. All the others leave it out.", "The hull is built from a list of measured and predicted phases of these elements, in the same method. Most of those were relaxed by a learned potential and then loosely by DFT, which in a few left the potential's cell as it was.", "The energies of the metals with a U, and of O₂, F₂ and Cl₂, each have a shift that is fitted to measured formation enthalpies.", "A label such as Fe1 counts that element's sites, in the structure's order.", "Our list of phases has no other structure of this formula, so none was compared.", "In our tests on oxides, the gap in r²SCAN with a U missed measured ones by 0.5 eV on average, and was about as often too wide as too narrow.", "r²SCAN+U+rVV10 can choose the wrong magnetic order, or give one to a crystal that really has none."], "caution": "Some of these results are doubtful; see the notes after them.", "values": {"formation_energy_eV_per_atom": -1.356, "energy_above_hull_meV_per_atom": 0, "band_gap_eV": 2.24, "gap_is_direct": true, "least_direct_gap_eV": 2.24, "density_g_per_cm3": 5.2, "volume_Å3_per_atom": 18.82, "magnetic_order": "ferrimagnetic", "kind_of_order_is_decided_in_this_method": false, "net_moment_μB_per_formula_unit": 12.0, "formation_energy_with_spin_orbit_eV_per_atom": -1.346, "band_gap_with_spin_orbit_eV": 2.22, "dimensions_of_bonding": 2, "is_polar": false, "nearest_neighbours_Å": {"Fe–O": 1.91, "Sb–O": 1.94, "Fe–Br": 2.61}, "neighbours": {"Fe1": "2 O at 1.91 Å (180° apart) and 4 Br (2 at 2.70 and 2 at 2.86 Å) [FeO₂Br₄ octahedron, angles 85 to 95°]", "Fe2": "4 O at 2.01 to 2.19 Å and 2 Br at 2.62 and 3.03 Å [1 more O at 3.09 Å]", "Fe3": "4 O at 2.02 to 2.20 Å and 2 Br at 2.78 and 2.87 Å [FeO₄Br₂ octahedron, angles 80 to 114°; 1 more O at 2.95 Å]", "Fe4": "3 O (1 at 2.08, 1 at 2.09 and 1 at 2.20 Å) and 3 Br (1 at 2.61, 1 at 2.67 and 1 at 2.81 Å) [FeO₃Br₃ octahedron, angles 81 to 101°]", "Sb1": "3 O (1 at 1.98, 1 at 2.00 and 1 at 2.07 Å), 2 Br at 3.09 and 3.29 Å and 1 Sb at 3.28 Å [3 more Br at 3.79 to 3.90 Å]", "Sb2": "3 O (1 at 1.98, 1 at 1.99 and 1 at 2.00 Å), 2 Br at 3.37 and 3.49 Å and 1 Fe at 3.40 Å [3 more Br at 3.77 to 3.81 Å]", "Sb3": "4 O at 2.01 to 2.23 Å, 3 Fe (1 at 3.25, 1 at 3.35 and 1 at 3.43 Å), 1 Sb at 3.34 Å and 1 Br at 3.38 Å [3 more Br at 3.64 to 3.75 Å]", "Sb4": "5 O (4 at 2.02 to 2.17 and 1 at 2.76 Å)", "Sb5": "3 O (1 at 1.94, 1 at 2.04 and 1 at 2.06 Å), 1 Sb at 3.18 Å and 1 Br at 3.27 Å [SbO₃Br, all to one side, with angles of 73 to 151°; 1 more O at 3.23 Å]", "O1": "2 Sb at 1.98 and 2.23 Å and 2 Fe at 2.18 and 2.19 Å", "O2, O3, O4 and O8": "1 Fe at 1.91 to 2.09 Å and 2 Sb at 2.00 to 2.12 Å", "O5 and O7": "1 Sb at 1.98 to 2.01 Å and 3 Fe at 2.03 to 2.20 Å", "O6": "3 Sb (1 at 1.94, 1 at 2.00 and 1 at 2.76 Å, the nearest two 141° apart)", "O9": "3 Sb (1 at 1.99 and 2 at 2.17 Å)", "Br1": "2 Fe at 2.62 and 2.87 Å and 2 Sb at 3.09 and 3.49 Å", "Br2": "3 Fe (1 at 2.67, 1 at 2.86 and 1 at 3.03 Å) and 1 Sb at 3.27 Å", "Br3": "2 Fe at 2.70 and 2.81 Å (94° apart) and 2 Sb at 3.29 and 3.38 Å", "Br4": "2 Fe at 2.61 and 2.78 Å (82° apart) and 1 Sb at 3.37 Å"}, "shortest_distances_of_other_pairs_Å": {"Fe–Fe": 3.13}, "lowest_mixture_of_other_formulas": [{"formula": "FeSb2O3Br2", "space_group": "P-1", "share_of_atoms": 0.744, "formation_energy_eV_per_atom": -1.29, "structure_is_by_analogy": true}, {"formula": "Fe2O3", "space_group": "R-3c", "share_of_atoms": 0.14, "formation_energy_eV_per_atom": -1.715, "structure_is_from": "the Materials Project"}, {"formula": "FeSb2O4", "space_group": "P4_2/mbc", "share_of_atoms": 0.098, "formation_energy_eV_per_atom": -1.503, "structure_is_from": "the Materials Project"}, {"formula": "Sb", "share_of_atoms": 0.019}], "energy_above_that_mixture_meV_per_atom": -9}, "measured": ["Measured at an unlisted temperature: a = 9.923 Å, b = 10.006 Å, c = 10.110 Å, α = 72.72°, β = 64.67° and γ = 64.84° (Zimmermann and Johnsson, Crystal Growth & Design, 2014; COD 4511948). The relaxed volume is 0.5% smaller. In the measured cell, the relaxed fractional coordinates put every atom within 0.05 Å of its measured place.", "Measured: volume 18.91 Å³/atom (293 K, diffraction)."], "structure": {"cell": {"a": 9.975, "b": 9.978, "c": 10.125, "alpha": 72.12, "beta": 64.1, "gamma": 64.5}, "sites": [["Fe", "1a", 0, 0, 0], ["Fe", "2i", 0.0194, 0.6391, 0.8676], ["Fe", "2i", 0.3403, 0.4691, 0.591], ["Fe", "2i", 0.3539, 0.7331, 0.7002], ["Sb", "2i", 0.0197, 0.328, 0.7671], ["Sb", "2i", 0.3119, 0.792, 0.3458], ["Sb", "2i", 0.3232, 0.4282, 0.9693], ["Sb", "2i", 0.33, 0.1354, 0.8687], ["Sb", "2i", 0.3327, 0.0875, 0.4798], ["O", "2i", 0.0645, 0.5476, 0.0761], ["O", "2i", 0.0985, 0.1491, 0.9064], ["O", "2i", 0.2156, 0.2763, 0.0207], ["O", "2i", 0.2555, 0.3004, 0.7071], ["O", "2i", 0.2608, 0.5607, 0.7954], ["O", "2i", 0.3746, 0.9567, 0.3477], ["O", "2i", 0.4051, 0.6555, 0.4963], ["O", "2i", 0.4382, 0.9123, 0.6116], ["O", "2i", 0.478, 0.2658, 0.816], ["Br", "2i", 0.02, 0.6461, 0.6069], ["Br", "2i", 0.0669, 0.9368, 0.7163], ["Br", "2i", 0.2808, 0.7774, 0.9884], ["Br", "2i", 0.3581, 0.4454, 0.3172]], "relaxed_in": "r²SCAN+U+rVV10 (U = 2.5 eV on Fe)", "before_relaxation": {"source": "a measured one from the Crystallography Open Database", "space_group": "P-1", "cell": {"a": 9.923, "b": 10.006, "c": 10.11, "alpha": 72.72, "beta": 64.67, "gamma": 64.84}, "sites": [["Fe", "1a", 0, 0, 0], ["Fe", "2i", 0.0168, 0.6392, 0.8677], ["Fe", "2i", 0.3421, 0.4666, 0.5949], ["Fe", "2i", 0.3547, 0.7346, 0.6994], ["Sb", "2i", 0.018, 0.3258, 0.7692], ["Sb", "2i", 0.3123, 0.7892, 0.3478], ["Sb", "2i", 0.3246, 0.4314, 0.9662], ["Sb", "2i", 0.329, 0.1388, 0.8678], ["Sb", "2i", 0.3338, 0.0859, 0.4784], ["O", "2i", 0.0653, 0.5488, 0.0757], ["O", "2i", 0.0969, 0.1491, 0.9079], ["O", "2i", 0.2179, 0.2799, 0.0185], ["O", "2i", 0.2526, 0.2993, 0.7082], ["O", "2i", 0.2594, 0.5618, 0.7952], ["O", "2i", 0.3721, 0.9556, 0.3481], ["O", "2i", 0.4065, 0.6556, 0.4974], ["O", "2i", 0.4382, 0.9139, 0.6112], ["O", "2i", 0.4785, 0.2698, 0.8118], ["Br", "2i", 0.0212, 0.6431, 0.6066], ["Br", "2i", 0.0663, 0.9343, 0.7164], ["Br", "2i", 0.2834, 0.781, 0.986], ["Br", "2i", 0.3583, 0.4433, 0.317]]}}, "notes_on_the_results": {"notes": ["Through its 2 to 4 O and 2 to 4 Br, each Fe shares a face with 0 to 1 Sb, edges with 2 to 4 Fe and 1 to 3 Sb, and corners with 0 to 2 Fe (Fe–Br–Fe 89°) and 3 to 6 Sb. Through its 3 to 5 O and 0 to 2 Br, each Sb shares a face with 0 to 1 Fe, edges with 0 to 3 Fe and 1 to 3 Sb, and corners with 2 to 4 Fe and 1 to 3 Sb (Sb–Br/O–Sb 120 to 143°).", "The strongest bonds, judged by their lengths, form layers, and the shortest contact between those is O–Br at 3.56 Å.", "The formation energy is relative to Fe's fitted energy, rhombohedral Sb, O₂'s fitted energy and solid Br₂.", "The relaxed crystal is itself among the listed phases, one from the Materials Project, and the Materials Project or the COD lists a sample in its space group.", "The magnetic order is undecided, since the lowest states are too close to rank with confidence.", "Occupations of the d shells' natural orbitals, out of 1 for each spin, with U = 2.5 eV on Fe: Fe1, majority 1.00 × 4, 0.97 and minority 0.99, 0.17, 0.06 × 2, 0.04; Fe2, majority 1.00 × 3, 0.99, 0.98 and minority 0.99, 0.14, 0.07, 0.04, 0.03; Fe3, majority 1.00 × 4, 0.99 and minority 0.98, 0.14, 0.06, 0.04, 0.03; Fe4, majority 1.00 × 4, 0.99 and minority 0.99, 0.14, 0.08, 0.04, 0.03.", "The electrons with a U may settle in several states, and this is the lowest that a search found in this cell.", "The band gap is direct, at the zone-boundary point k = (0, 0.5, 0.5). Both edges of the gap belong to the minority spin. Here k is in the reciprocal axes of the conventional cell."]}, "run_times": {"relaxation_and_ground_state": ["The learned potential PET-OMat, first guess at the structure, which DFT may not use (43 atoms): 23 s on 4 vCPUs (AMD EPYC).", "r²SCAN+U+rVV10 single point, 56 runs: from 16 s (43 atoms, 8 k-points, spin-polarised, light settings) to 80 s (43 atoms, 3×3×3 k-mesh, spin-polarised, light settings) on 16 vCPUs, summing to 47 min.", "r²SCAN+U+rVV10 search for the lowest filling of the orbitals, 2 runs (43 atoms, 8 k-points, spin-polarised, light settings): 98 s to 6.9 min each on 16 vCPUs (AMD EPYC).", "r²SCAN+U+rVV10 relaxation, 4 runs (spin-polarised): from 2.5 min (43 atoms, 4×4×4 k-mesh, 2 steps) to 7.8 min (86 atoms, 32 k-points, 5 steps) on 16 vCPUs, summing to 18 min.", "r²SCAN+U+rVV10 single point with band energies, 3 runs (43 atoms, spin-polarised): from 42 s (8 k-points, bands at 18 k-points) to 2.5 min (4×4×4 k-mesh, bands at 68 k-points) on 16 vCPUs (AMD EPYC), summing to 4.9 min.", "r²SCAN+U+rVV10+SOC single point with band energies (43 atoms, 8 k-points, bands at 18 k-points): 1.8 min on 16 vCPUs (AMD EPYC).", "Together these used 22 vCPU-hours."]}}